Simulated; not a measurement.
{"series": "Capture at the (+2/+1) level of F_O in crystalline InGaZnO₄, with Ga and Zn ordered in rows, alone and with a neighbouring defect", "what_changes": "the neighbour", "about": "These values are gathered from the members' own records, and the series may have further members that aren't given here. A pair of members is compared in the methods that have both. The methods disagree on it if two put it in opposite orders, each by more than any stated margin, and it's otherwise too close to tell if one is within that margin. Signs are counted likewise. A percentage is null where the mean size is within the margin. Agreement between methods doesn't show that they're right.", "quantities": [{"quantity": "the level above the valence band, in eV", "methods_and_checks": ["DFT, in supercells of 120 to 224 sites, with the screened hybrid HSE06, r²SCAN with 1/ε∞ of exact exchange (DD-r²SCAN), the middle-range hybrid HISS and plain r²SCAN. Each has its own band edges and its own curves, along the line between the two charges' minima. A small v is a vacancy. HSE06's levels passed their lab check, missing 55 measured ones, mostly in Si, Ge and GaN, by 0.13 eV on average (10% of the gap), while HISS's and r²SCAN's failed it. HSE06's differences within a host missed by 0.14 eV, nearly their own mean size, its only three in oxides were about 0.4 eV too shallow, and no gate oxide or silicon nitride was checked."], "members": [{"member": "F_O–Li_Zn", "note": "It lies on site 4 of O's 4 kinds (3 In and 1 Zn at a mean 2.12 Å in the crystal). Its own record has further notes. Its +1 is a form that was reached from a neighbouring charge, 0.16 eV (5% of the gap) under the search's, and other members may have such a form uncounted. It's outside the gap in HSE06.", "HSE06": -0.08, "DD-r²SCAN": 0.55, "HISS": 0.43}, {"member": "F_O–F_i", "note": "It lies on site 1 of O's 4 kinds (2 Ga and 2 Zn at a mean 1.99 Å in the crystal). Its own record has further notes.", "HSE06": 0.14, "HISS": 0.64}]}, {"quantity": "the mean of the two charges' relaxation energies, in eV", "methods_and_checks": ["DFT, in supercells of 120 to 224 sites, with the screened hybrid HSE06, r²SCAN with 1/ε∞ of exact exchange (DD-r²SCAN), the middle-range hybrid HISS and plain r²SCAN. Each has its own band edges and its own curves, along the line between the two charges' minima. A small v is a vacancy. These missed their lab check: 20 in HSE06, mostly in GaN, were too large by 0.17 eV on average (53% of their mean), as an offset and not a factor, though changes within a host were good to 28%."], "members": [{"member": "F_O–Li_Zn", "note": "It lies on site 4 of O's 4 kinds (3 In and 1 Zn at a mean 2.12 Å in the crystal). Its own record has further notes. Its +1 is a form that was reached from a neighbouring charge, 0.16 eV (5% of the gap) under the search's, and other members may have such a form uncounted. HSE06's, DD-r²SCAN's and HISS's rest on an extended curve.", "HSE06": 1.04, "DD-r²SCAN": 1.2, "HISS": 1.31}, {"member": "F_O–F_i", "note": "It lies on site 1 of O's 4 kinds (2 Ga and 2 Zn at a mean 1.99 Å in the crystal). Its own record has further notes. HSE06's, DD-r²SCAN's and HISS's rest on an extended curve.", "HSE06": 1.15, "DD-r²SCAN": 1.28, "HISS": 1.37}], "agreement": {"margin": 0.03, "all methods": {"on_each_member's_sign": {"agree": 2, "disagree": 0}, "on_each_pair's_order": {"agree": 1, "disagree": 0}}, "DD-r²SCAN against HSE06": {"on_each_member's_sign": {"agree": 2, "disagree": 0}, "on_each_pair's_order": {"agree": 1, "disagree": 0}, "mean_difference": 0.145, "mean_absolute_difference_as_percent_of_the_mean_size": 13.2, "mean_absolute_difference_in_changes_between_members_as_percent_of_their_mean_size": 27.3}, "HISS against HSE06": {"on_each_member's_sign": {"agree": 2, "disagree": 0}, "on_each_pair's_order": {"agree": 1, "disagree": 0}, "mean_difference": 0.245, "mean_absolute_difference_as_percent_of_the_mean_size": 22.4, "mean_absolute_difference_in_changes_between_members_as_percent_of_their_mean_size": 45.5}}}, {"quantity": "the classical barrier to capturing an electron, in eV, where the level is in the gap and the curves give one under 2.5", "methods_and_checks": ["DFT, in supercells of 120 to 224 sites, with the screened hybrid HSE06, r²SCAN with 1/ε∞ of exact exchange (DD-r²SCAN), the middle-range hybrid HISS and plain r²SCAN. Each has its own band edges and its own curves, along the line between the two charges' minima. A small v is a vacancy. These missed their lab check: half of 16 in HSE06 were 0.12 to 2.3 eV where the measured activation energy is under 0.09, so a high one doesn't show that the real capture is slow."], "members": [{"member": "F_O–Li_Zn", "note": "It lies on site 4 of O's 4 kinds (3 In and 1 Zn at a mean 2.12 Å in the crystal). Its own record has further notes. Its +1 is a form that was reached from a neighbouring charge, 0.16 eV (5% of the gap) under the search's, and other members may have such a form uncounted. DD-r²SCAN's and HISS's rest on an extended curve."}, {"member": "F_O–F_i", "note": "It lies on site 1 of O's 4 kinds (2 Ga and 2 Zn at a mean 1.99 Å in the crystal). Its own record has further notes. HSE06's, DD-r²SCAN's and HISS's rest on an extended curve."}]}, {"quantity": "the classical barrier to capturing a hole, in eV, where the level is in the gap and the curves give one under 2.5", "methods_and_checks": ["DFT, in supercells of 120 to 224 sites, with the screened hybrid HSE06, r²SCAN with 1/ε∞ of exact exchange (DD-r²SCAN), the middle-range hybrid HISS and plain r²SCAN. Each has its own band edges and its own curves, along the line between the two charges' minima. A small v is a vacancy. These missed their lab check: half of 16 in HSE06 were 0.12 to 2.3 eV where the measured activation energy is under 0.09, so a high one doesn't show that the real capture is slow."], "members": [{"member": "F_O–Li_Zn", "note": "It lies on site 4 of O's 4 kinds (3 In and 1 Zn at a mean 2.12 Å in the crystal). Its own record has further notes. Its +1 is a form that was reached from a neighbouring charge, 0.16 eV (5% of the gap) under the search's, and other members may have such a form uncounted. DD-r²SCAN's rests on an extended curve.", "DD-r²SCAN": 0.08}, {"member": "F_O–F_i", "note": "It lies on site 1 of O's 4 kinds (2 Ga and 2 Zn at a mean 1.99 Å in the crystal). Its own record has further notes. HSE06's and DD-r²SCAN's rest on an extended curve.", "DD-r²SCAN": 0.05}]}]}